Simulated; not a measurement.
{"material": "monolayer WSi₂N₄ on RhTe₂", "family": "contacts to monolayer semiconductors", "design": {"channel": "WSi2N4", "contact": "RhTe2", "face": null}, "system": "monolayer WSi₂N₄ on RhTe₂", "channel": "WSi₂N₄", "contact": "RhTe₂", "contact_structure": "1T", "contact_face": "(0001)", "method": "One unstrained sheet on a slab of the contact, relaxed in r²SCAN+rVV10 by our DFT code, with 0.1 eV of Gaussian smearing, from a structure that the learned potential PET-MAD had chosen and relaxed. The free sheet's HSE06 band edges, with spin–orbit shifts from r²SCAN in VASP, are placed by the electrostatic potential at the sheet's innermost atoms. The values are the cells' weighted mean.", "check_against_measurements": {"summary": "Against published spectra of 18 monolayers on clean conductors (such as those of Bruix et al.), hole barriers were 0.20 eV off (root mean square, and 0.64 at worst), and the change from one channel to another 0.13 eV off, while three monolayer transistors' electron barriers (Xing et al. and Liu et al.) were 0.16 to 0.63 eV under the calculated ones. The change from one contact to another is much less sure: in those spectra it was 0.23 eV off, no better than predicting no change (0.20), and in devices, mostly of thicker flakes that were calculated as one sheet, it was 0.34 eV off against 0.42, a gain that rests on one laboratory's series, with only 5 of 14 large calculated changes measured at half their size or more. One more measured contact gave no result, as its relaxation didn't settle. A later comparison, with one spectrum each of MoSSe, WSSe, PtTe₂, phosphorene, arsenene and PbI₂ (such as that of Sakano et al.), was worse: their hole barriers were 0.38 eV off (0.73 for phosphorene), and a change of channel 0.41 eV, against 0.73 for predicting none. Beyond those, only the dichalcogenides of Mo and W, PtSe₂, InSe and GaSe were compared. The other properties, the metallic compounds and most of the other contacts weren't.", "properties": {"electron barrier": {"bar": "missed, with an error of 0.23 eV in a change of contact in spectra, against 0.20 for predicting no change, though it met the bar in devices and, over all the spectra, for a change of channel", "least_change_taken_as_resolved": "0.45 eV"}, "hole barrier": {"bar": "missed, with an error of 0.23 eV in a change of contact in spectra, against 0.20 for predicting no change, though it met the bar in devices and, over all the spectra, for a change of channel", "least_change_taken_as_resolved": "0.45 eV"}}, "failed": {"a barrier's change between two contacts, against spectra": "an error in a change of 0.23 eV, against a bar of 0.40 and 0.20 for predicting no change, though it beat that against devices"}}, "limits": "This is an ideal, clean and static contact to an undoped sheet, unlike a metal that is evaporated straight onto one. The free sheet's edges are moved rigidly, which leaves out the contact's screening of the gap and the mixing of their states. Barriers read from transistors can be far lower. Only pure Fe, Co and Ni have spin, and no charge density wave is looked for, though a contact's free top layer can relax into one. The sheet can shift one thin slab's work function by up to about 0.3 eV.", "definitions": "The electron barrier is the sheet's conduction edge less the Fermi level, and the hole barrier the Fermi level less its valence edge. The spacing is between the two facing planes of atoms. The work of separation parts the two without letting either relax.", "free_sheet": {"structure": "MoSi₂N₄ type (α₁)", "lattice_A": [2.892, 2.892], "ionisation_energy_eV": 5.548, "electron_affinity_eV": 2.854}, "values": {"electron_barrier_eV": 2.036, "hole_barrier_eV": 0.658, "work_function_of_slab_underside_eV": 5.19, "vacuum_level_change_on_adding_sheet_eV": -0.298, "rigid_work_of_separation_J_per_m2": 0.286, "spacing_between_outer_planes_A": 3.523}, "cells": [{"contact_thickness": "2 layers", "contact_strains": [0.0052, 0.0052], "area_A2": 94.15, "weight": 0.823, "values": {"electron_barrier_eV": 2.025, "hole_barrier_eV": 0.669, "work_function_of_slab_underside_eV": 5.196, "vacuum_level_change_on_adding_sheet_eV": -0.316, "rigid_work_of_separation_J_per_m2": 0.286, "spacing_between_outer_planes_A": 3.51}, "largest_force_eV_per_A": 0.023, "structure_from_learned_potential": {"cell_A": [[-2.892, 10.018, 0.0], [-7.23, -7.513, 0.0], [0.0, 0.0, 32.602]], "symbols": ["W", "N", "Si", "N", "N", "Si", "N", "W", "N", "Si", "N", "N", "Si", "N", "W", "N", "Si", "N", "N", "Si", "N", "W", "N", "Si", "N", "N", "Si", "N", "W", "N", "Si", "N", "N", "Si", "N", "W", "N", "Si", "N", "N", "Si", "N", "W", "N", "Si", "N", "N", "Si", "N", "W", "N", "Si", "N", "N", "Si", "N", "W", "N", "Si", "N", "N", "Si", "N", "W", "N", "Si", "N", "N", "Si", "N", "W", "N", "Si", "N", "N", "Si", "N", "W", "N", "Si", "N", "N", "Si", "N", "W", "N", "Si", "N", "N", "Si", "N", "Te", "Te", "Te", "Te", "Te", "Te", "Te", "Rh", "Rh", "Rh", "Rh", "Rh", "Rh", "Rh", "Te", "Te", "Te", "Te", "Te", "Te", "Te", "Te", "Te", "Te", "Te", "Te", "Te", "Te", "Rh", "Rh", "Rh", "Rh", "Rh", "Rh", "Rh", "Te", "Te", "Te", "Te", "Te", "Te", "Te"], "positions_A": [[-9.75, -0.383, 22.093], [-9.752, 1.286, 23.367], [-9.751, 1.285, 25.093], [-8.305, 0.45, 25.6], [-9.75, 1.288, 20.83], [-9.749, 1.29, 19.101], [-8.303, 0.458, 18.603], [-11.196, 2.122, 22.098], [-11.198, 3.793, 23.368], [-11.198, 3.79, 25.093], [-9.751, 2.955, 25.602], [-11.196, 3.793, 20.832], [-11.194, 3.794, 19.103], [-9.746, 2.962, 18.617], [-12.643, 4.628, 22.095], [-12.643, 6.297, 23.364], [-12.644, 6.294, 25.09], [-11.197, 5.46, 25.6], [-12.642, 6.297, 20.819], [-12.64, 6.297, 19.085], [-11.19, 5.46, 18.6], [-8.305, 2.121, 22.101], [-8.305, 3.792, 23.37], [-8.306, 3.79, 25.096], [-6.858, 2.955, 25.602], [-8.304, 3.792, 20.841], [-8.302, 3.792, 19.119], [-6.862, 2.958, 18.616], [-9.751, 4.628, 22.101], [-9.752, 6.297, 23.367], [-9.752, 6.294, 25.092], [-8.306, 5.46, 25.602], [-9.75, 6.297, 20.83], [-9.747, 6.297, 19.1], [-8.3, 5.458, 18.616], [-11.197, 7.132, 22.092], [-11.198, 8.8, 23.364], [-11.197, 8.798, 25.09], [-9.752, 7.965, 25.6], [-11.196, 8.801, 20.82], [-11.194, 8.801, 19.086], [-9.745, 7.965, 18.599], [-6.857, 4.627, 22.101], [-6.858, 6.297, 23.368], [-6.859, 6.294, 25.093], [-5.413, 5.46, 25.6], [-6.857, 6.297, 20.832], [-6.855, 6.297, 19.103], [-5.414, 5.46, 18.6], [-8.304, 7.132, 22.098], [-8.306, 8.8, 23.367], [-8.306, 8.799, 25.093], [-6.86, 7.964, 25.602], [-8.304, 8.8, 20.828], [-8.301, 8.801, 19.099], [-6.856, 7.966, 18.602], [-9.751, 9.634, 22.096], [-9.751, 11.304, 23.368], [-9.751, 11.302, 25.094], [-8.305, 10.469, 25.602], [-9.751, 11.305, 20.832], [-9.749, 11.305, 19.104], [-8.305, 10.472, 18.603], [-3.966, 4.627, 22.092], [-3.966, 6.296, 23.364], [-3.968, 6.294, 25.09], [-2.521, 5.46, 25.598], [-3.966, 6.296, 20.82], [-3.965, 6.298, 19.085], [-2.519, 5.463, 18.587], [-5.411, 7.131, 22.096], [-5.413, 8.8, 23.367], [-5.414, 8.798, 25.093], [-3.968, 7.963, 25.6], [-5.412, 8.802, 20.828], [-5.411, 8.803, 19.099], [-3.965, 7.971, 18.6], [-6.858, 9.636, 22.097], [-6.859, 11.306, 23.367], [-6.859, 11.303, 25.092], [-5.413, 10.468, 25.602], [-6.859, 11.305, 20.828], [-6.858, 11.305, 19.099], [-5.409, 10.473, 18.603], [-8.304, 12.14, 22.098], [-8.304, 13.81, 23.367], [-8.305, 13.808, 25.093], [-6.858, 12.973, 25.6], [-8.305, 13.81, 20.829], [-8.303, 13.809, 19.099], [-6.86, 12.974, 18.598], [-0.012, 0.018, 15.172], [-2.289, 3.267, 15.184], [-3.927, -0.325, 15.204], [-5.588, -3.889, 15.177], [-4.527, 6.476, 15.188], [-6.18, 2.9, 15.173], [-7.856, -0.703, 15.182], [-2.079, 0.988, 13.811], [-4.339, 4.218, 13.785], [-5.99, 0.617, 13.811], [-7.654, -2.962, 13.788], [-3.712, -2.589, 13.814], [-8.265, 3.847, 13.815], [-2.676, 7.775, 13.789], [-1.857, -1.271, 12.455], [-4.14, 1.944, 12.452], [-5.78, -1.641, 12.456], [-7.44, -5.226, 12.448], [-6.414, 5.172, 12.451], [-8.047, 1.59, 12.452], [-2.477, 5.522, 12.423], [0.0, 0.0, 9.746], [-2.272, 3.22, 9.746], [-3.925, -0.358, 9.746], [-5.577, -3.936, 9.746], [-4.544, 6.44, 9.746], [-6.197, 2.862, 9.746], [-7.849, -0.716, 9.746], [-2.066, 0.954, 8.391], [-4.338, 4.174, 8.391], [-5.99, 0.596, 8.391], [-7.643, -2.981, 8.391], [-3.718, -2.624, 8.391], [-8.262, 3.816, 8.391], [-2.685, 7.752, 8.391], [-1.859, -1.312, 7.0], [-4.131, 1.908, 7.0], [-5.784, -1.67, 7.0], [-7.436, -5.247, 7.0], [-6.403, 5.128, 7.0], [-8.056, 1.55, 7.0], [-2.479, 5.486, 7.0]]}, "structure_after_dft": {"cell_A": [[-2.892, 10.018, 0.0], [-7.23, -7.513, 0.0], [0.0, 0.0, 32.602]], "symbols": ["W", "N", "Si", "N", "N", "Si", "N", "W", "N", "Si", "N", "N", "Si", "N", "W", "N", "Si", "N", "N", "Si", "N", "W", "N", "Si", "N", "N", "Si", "N", "W", "N", "Si", "N", "N", "Si", "N", "W", "N", "Si", "N", "N", "Si", "N", "W", "N", "Si", "N", "N", "Si", "N", "W", "N", "Si", "N", "N", "Si", "N", "W", "N", "Si", "N", "N", "Si", "N", "W", "N", "Si", "N", "N", "Si", "N", "W", "N", "Si", "N", "N", "Si", "N", "W", "N", "Si", "N", "N", "Si", "N", "W", "N", "Si", "N", "N", "Si", "N", "Te", "Te", "Te", "Te", "Te", "Te", "Te", "Rh", "Rh", "Rh", "Rh", "Rh", "Rh", "Rh", "Te", "Te", "Te", "Te", "Te", "Te", "Te", "Te", "Te", "Te", "Te", "Te", "Te", "Te", "Rh", "Rh", "Rh", "Rh", "Rh", "Rh", "Rh", "Te", "Te", "Te", "Te", "Te", "Te", "Te"], "positions_A": [[-9.759, -0.393, 22.104], [-9.76, 1.276, 23.357], [-9.76, 1.277, 25.091], [-8.313, 0.442, 25.584], [-9.759, 1.278, 20.857], [-9.759, 1.279, 19.124], [-8.314, 0.446, 18.631], [-11.205, 2.112, 22.106], [-11.206, 3.782, 23.357], [-11.205, 3.782, 25.091], [-9.76, 2.947, 25.585], [-11.205, 3.783, 20.858], [-11.204, 3.783, 19.125], [-9.757, 2.95, 18.643], [-12.652, 4.617, 22.105], [-12.651, 6.287, 23.354], [-12.651, 6.286, 25.089], [-11.205, 5.452, 25.584], [-12.651, 6.286, 20.851], [-12.651, 6.286, 19.115], [-11.201, 5.451, 18.631], [-8.313, 2.112, 22.109], [-8.313, 3.782, 23.359], [-8.313, 3.782, 25.093], [-6.867, 2.947, 25.585], [-8.313, 3.782, 20.864], [-8.313, 3.782, 19.133], [-6.871, 2.947, 18.642], [-9.76, 4.617, 22.109], [-9.76, 6.288, 23.357], [-9.759, 6.287, 25.091], [-8.313, 5.452, 25.585], [-9.759, 6.286, 20.857], [-9.757, 6.286, 19.124], [-8.311, 5.448, 18.642], [-11.205, 7.121, 22.104], [-11.205, 8.79, 23.354], [-11.205, 8.791, 25.089], [-9.759, 7.956, 25.583], [-11.205, 8.79, 20.851], [-11.204, 8.791, 19.115], [-9.757, 7.954, 18.626], [-6.866, 4.617, 22.108], [-6.866, 6.287, 23.357], [-6.867, 6.286, 25.091], [-5.421, 5.452, 25.583], [-6.866, 6.286, 20.857], [-6.866, 6.286, 19.124], [-5.423, 5.449, 18.629], [-8.313, 7.121, 22.106], [-8.313, 8.791, 23.355], [-8.313, 8.791, 25.09], [-6.868, 7.956, 25.584], [-8.313, 8.79, 20.853], [-8.312, 8.79, 19.118], [-6.866, 7.954, 18.627], [-9.759, 9.625, 22.105], [-9.759, 11.294, 23.357], [-9.759, 11.295, 25.091], [-8.313, 10.46, 25.584], [-9.759, 11.294, 20.858], [-9.76, 11.295, 19.124], [-8.315, 10.461, 18.627], [-3.975, 4.617, 22.104], [-3.975, 6.286, 23.354], [-3.976, 6.286, 25.089], [-2.53, 5.452, 25.582], [-3.975, 6.286, 20.85], [-3.975, 6.287, 19.114], [-2.529, 5.452, 18.62], [-5.421, 7.121, 22.104], [-5.422, 8.791, 23.356], [-5.422, 8.791, 25.09], [-3.976, 7.956, 25.583], [-5.421, 8.791, 20.853], [-5.421, 8.792, 19.118], [-3.974, 7.959, 18.627], [-6.867, 9.626, 22.104], [-6.867, 11.295, 23.355], [-6.867, 11.295, 25.09], [-5.422, 10.46, 25.584], [-6.868, 11.295, 20.853], [-6.868, 11.295, 19.118], [-5.419, 10.462, 18.628], [-8.313, 12.13, 22.106], [-8.312, 13.799, 23.356], [-8.313, 13.799, 25.09], [-6.867, 12.965, 25.583], [-8.313, 13.8, 20.856], [-8.314, 13.799, 19.123], [-6.869, 12.964, 18.626], [-0.006, 0.002, 15.109], [-2.283, 3.239, 15.123], [-3.926, -0.346, 15.134], [-5.582, -3.916, 15.113], [-4.534, 6.452, 15.125], [-6.187, 2.875, 15.113], [-7.854, -0.718, 15.124], [-2.075, 0.969, 13.752], [-4.339, 4.193, 13.738], [-5.992, 0.599, 13.756], [-7.65, -2.976, 13.741], [-3.711, -2.608, 13.756], [-8.263, 3.828, 13.751], [-2.68, 7.757, 13.74], [-1.857, -1.296, 12.389], [-4.14, 1.919, 12.388], [-5.782, -1.664, 12.391], [-7.439, -5.243, 12.385], [-6.409, 5.146, 12.385], [-8.051, 1.562, 12.387], [-2.479, 5.496, 12.372], [0.0, 0.0, 9.761], [-2.272, 3.22, 9.761], [-3.925, -0.358, 9.761], [-5.577, -3.936, 9.761], [-4.544, 6.44, 9.761], [-6.197, 2.862, 9.761], [-7.849, -0.716, 9.761], [-2.066, 0.954, 8.407], [-4.338, 4.174, 8.407], [-5.99, 0.596, 8.407], [-7.643, -2.981, 8.407], [-3.718, -2.624, 8.407], [-8.262, 3.816, 8.407], [-2.685, 7.752, 8.407], [-1.859, -1.312, 7.018], [-4.131, 1.908, 7.018], [-5.784, -1.67, 7.018], [-7.436, -5.247, 7.018], [-6.403, 5.128, 7.018], [-8.056, 1.55, 7.018], [-2.479, 5.486, 7.018]]}}, {"contact_thickness": "2 layers", "contact_strains": [-0.0242, -0.0242], "area_A2": 50.7, "weight": 0.177, "values": {"electron_barrier_eV": 2.088, "hole_barrier_eV": 0.606, "work_function_of_slab_underside_eV": 5.164, "vacuum_level_change_on_adding_sheet_eV": -0.216, "rigid_work_of_separation_J_per_m2": 0.285, "spacing_between_outer_planes_A": 3.582}, "largest_force_eV_per_A": 0.011, "structure_from_learned_potential": {"cell_A": [[-1.446, 7.513, 0.0], [-5.784, -5.009, 0.0], [0.0, 0.0, 32.998]], "symbols": ["W", "N", "Si", "N", "N", "Si", "N", "W", "N", "Si", "N", "N", "Si", "N", "W", "N", "Si", "N", "N", "Si", "N", "W", "N", "Si", "N", "N", "Si", "N", "W", "N", "Si", "N", "N", "Si", "N", "W", "N", "Si", "N", "N", "Si", "N", "W", "N", "Si", "N", "N", "Si", "N", "Te", "Te", "Te", "Te", "Rh", "Rh", "Rh", "Rh", "Te", "Te", "Te", "Te", "Te", "Te", "Te", "Te", "Rh", "Rh", "Rh", "Rh", "Te", "Te", "Te", "Te"], "positions_A": [[-9.202, -0.554, 22.494], [-9.204, 1.116, 23.763], [-9.204, 1.113, 25.489], [-7.757, 0.278, 25.997], [-9.201, 1.117, 21.225], [-9.201, 1.117, 19.496], [-7.756, 0.284, 18.995], [-10.648, 1.952, 22.492], [-10.649, 3.62, 23.762], [-10.649, 3.617, 25.488], [-9.203, 2.783, 25.997], [-10.648, 3.62, 21.217], [-10.647, 3.622, 19.484], [-9.2, 2.785, 18.991], [-7.756, 1.951, 22.494], [-7.758, 3.62, 23.763], [-7.758, 3.617, 25.489], [-6.312, 2.783, 25.998], [-7.757, 3.619, 21.224], [-7.755, 3.619, 19.495], [-6.305, 2.788, 19.001], [-9.203, 4.455, 22.491], [-9.204, 6.124, 23.763], [-9.204, 6.122, 25.489], [-7.757, 5.288, 25.997], [-9.203, 6.126, 21.223], [-9.201, 6.127, 19.494], [-7.755, 5.288, 19.001], [-4.864, 1.95, 22.492], [-4.866, 3.62, 23.764], [-4.866, 3.617, 25.489], [-3.419, 2.783, 25.997], [-4.864, 3.62, 21.227], [-4.862, 3.623, 19.5], [-3.417, 2.791, 18.994], [-6.311, 4.455, 22.494], [-6.312, 6.124, 23.764], [-6.312, 6.122, 25.489], [-4.865, 5.287, 25.998], [-6.313, 6.126, 21.228], [-6.312, 6.127, 19.502], [-4.867, 5.294, 19.009], [-7.758, 6.96, 22.495], [-7.757, 8.629, 23.764], [-7.757, 8.626, 25.489], [-6.311, 7.792, 25.997], [-7.757, 8.629, 21.225], [-7.756, 8.63, 19.497], [-6.313, 7.794, 18.996], [-0.731, 3.771, 15.563], [-3.614, 1.248, 15.581], [-0.008, -0.002, 15.562], [-2.877, -2.508, 15.555], [-1.451, 1.674, 14.105], [-4.336, -0.836, 14.105], [-2.167, 5.43, 14.077], [-5.06, 2.913, 14.105], [-5.06, -2.925, 12.674], [-2.173, -0.408, 12.661], [-5.775, 0.833, 12.657], [-2.895, 3.338, 12.661], [-0.723, 3.757, 9.914], [-3.615, 1.252, 9.914], [0.0, 0.0, 9.914], [-2.892, -2.504, 9.914], [-1.446, 1.67, 8.482], [-4.338, -0.835, 8.482], [-2.169, 5.426, 8.482], [-5.061, 2.922, 8.482], [-5.061, -2.922, 7.0], [-2.169, -0.417, 7.0], [-5.784, 0.835, 7.0], [-2.892, 3.339, 7.0]]}, "structure_after_dft": {"cell_A": [[-1.446, 7.513, 0.0], [-5.784, -5.009, 0.0], [0.0, 0.0, 32.998]], "symbols": ["W", "N", "Si", "N", "N", "Si", "N", "W", "N", "Si", "N", "N", "Si", "N", "W", "N", "Si", "N", "N", "Si", "N", "W", "N", "Si", "N", "N", "Si", "N", "W", "N", "Si", "N", "N", "Si", "N", "W", "N", "Si", "N", "N", "Si", "N", "W", "N", "Si", "N", "N", "Si", "N", "Te", "Te", "Te", "Te", "Rh", "Rh", "Rh", "Rh", "Te", "Te", "Te", "Te", "Te", "Te", "Te", "Te", "Rh", "Rh", "Rh", "Rh", "Te", "Te", "Te", "Te"], "positions_A": [[-9.212, -0.564, 22.527], [-9.212, 1.106, 23.778], [-9.212, 1.106, 25.512], [-7.766, 0.271, 26.006], [-9.211, 1.106, 21.276], [-9.212, 1.106, 19.541], [-7.767, 0.271, 19.045], [-10.658, 1.941, 22.526], [-10.658, 3.61, 23.777], [-10.658, 3.61, 25.512], [-9.212, 2.775, 26.006], [-10.658, 3.61, 21.272], [-10.658, 3.61, 19.536], [-9.211, 2.774, 19.046], [-7.766, 1.94, 22.527], [-7.766, 3.61, 23.778], [-7.766, 3.61, 25.512], [-6.32, 2.775, 26.006], [-7.766, 3.609, 21.276], [-7.766, 3.608, 19.542], [-6.317, 2.775, 19.054], [-9.212, 4.445, 22.526], [-9.212, 6.114, 23.778], [-9.212, 6.114, 25.512], [-7.766, 5.28, 26.006], [-9.212, 6.115, 21.275], [-9.212, 6.114, 19.54], [-7.766, 5.277, 19.053], [-4.874, 1.94, 22.526], [-4.874, 3.61, 23.778], [-4.874, 3.61, 25.513], [-3.428, 2.775, 26.006], [-4.873, 3.61, 21.278], [-4.874, 3.611, 19.544], [-3.428, 2.777, 19.047], [-6.32, 4.445, 22.527], [-6.32, 6.115, 23.778], [-6.32, 6.114, 25.513], [-4.874, 5.28, 26.006], [-6.321, 6.115, 21.278], [-6.322, 6.114, 19.544], [-4.876, 5.281, 19.058], [-7.766, 6.949, 22.527], [-7.766, 8.619, 23.778], [-7.766, 8.619, 25.512], [-6.32, 7.784, 26.006], [-7.766, 8.618, 21.275], [-7.766, 8.618, 19.541], [-6.322, 7.782, 19.047], [-0.726, 3.769, 15.467], [-3.614, 1.25, 15.48], [-0.006, -0.004, 15.466], [-2.88, -2.507, 15.459], [-1.45, 1.673, 13.996], [-4.336, -0.831, 13.993], [-2.165, 5.429, 13.976], [-5.059, 2.914, 13.993], [-5.06, -2.924, 12.585], [-2.169, -0.411, 12.573], [-5.778, 0.832, 12.567], [-2.894, 3.34, 12.572], [-0.723, 3.757, 9.868], [-3.615, 1.252, 9.868], [0.0, 0.0, 9.868], [-2.892, -2.504, 9.868], [-1.446, 1.67, 8.454], [-4.338, -0.835, 8.454], [-2.169, 5.426, 8.454], [-5.061, 2.922, 8.454], [-5.061, -2.922, 6.971], [-2.169, -0.417, 6.971], [-5.784, 0.835, 6.971], [-2.892, 3.339, 6.971]]}}], "run_times": ["starting structure from the learned potential PET-MAD, 2 runs (73 to 133 atoms): 28 to 57 s each on 16 vCPUs (Intel Xeon).", "r²SCAN+rVV10 relaxation in our DFT code (133 atoms): 209 s on 60 vCPUs (AMD EPYC).", "r²SCAN+rVV10 single point in our DFT code, 2 runs (73 to 133 atoms): 132 to 234 s each on 60 vCPUs (AMD EPYC).", "r²SCAN+rVV10 single points on the whole and its two parts in our DFT code (133 atoms): 177 s on 60 vCPUs (AMD EPYC).", "r²SCAN+rVV10 relaxation in our DFT code (73 atoms): 581 s on 16 vCPUs (Intel Xeon).", "r²SCAN+rVV10 single points on the whole and its two parts in our DFT code (73 atoms): 154 s on 16 vCPUs (AMD EPYC)."]}